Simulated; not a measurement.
{"formula": "Be5Te3Se2", "space_group": "I-4m2", "property": "point defect", "of": {"defect": "interstitial H"}, "method": {"name": "r²SCAN supercell at one k-point, searched from several starting structures in PBEsol, corrected for its size, and set against HSE06's band edges", "program": "VASP 6.6.1, with our DFT code for the band edges and the permittivity, and pydefect 0.10.1 for the correction", "known_error": "Hydrogen's levels were 0.07 eV from measured ones on average in eight semiconductors; formation energies were 0.5 eV off for Schottky and Frenkel pairs, nearly all in halides, and a like calculation of neutral oxygen vacancies was 0.8 eV off."}, "notes": ["Charges from +1 to −1 were calculated, in a supercell of 90 atoms whose images lie 11.6 Å apart. There, at one mean-value k-point, away from Γ, VASP relaxed eleven defect structures with PBEsol, and then, with r²SCAN, the best at each charge that the defect held. A relaxation stops, often at its first step in the second functional, once it is predicted to gain under 4 meV more in the first or 8 meV in the second, and that gain is counted. One that runs out of steps may have up to 50 meV left. The size correction (after Kumagai and Oba) uses a static permittivity of 8.0 to 8.2 by axis.", "H₂ is taken as no richer than at 1000 K and 1 bar, and all else is at 0 K.", "Only its likeliest places were calculated, so a lower one may have been missed. Only the nearest neighbours are listed, so longer bonds may be left out. HSE06 often makes so wide a gap too narrow, by a few tenths of an eV or, in the widest, by over 2 eV, so levels may lie further from one edge or both than is given, and one just inside the true gap may be missed. The edges' error also passes into the formation energies of charged states, and of those with a shallow or localised carrier.", "The remaining notes are on the crystal's structure and ground state.", "The gap in r²SCAN is typically 20 to 30% too narrow, by our tests.", "With spin–orbit coupling a gap in r²SCAN is usually too narrow, so it needn't be nearer the real one than the gap without."], "values": {"host_band_gap_eV": 2.66, "stable_charges": [1, -1], "transition_levels": [{"charges": "+1/-1", "above_valence_band_eV": 0.87, "below_conduction_band_eV": 1.78}], "formation_energy_with_fermi_level_at_valence_band_top_eV": {"+1": 1.46, "-1": 3.21}, "formation_energy_with_fermi_level_in_mid_gap_eV": 1.88, "growth_for_these_energies": {"favours_the_defect": "most", "chemical_potentials_from_elements_at_0_K_eV": {"H": -0.71}, "in_equilibrium_with": ["H₂ gas at 1000 K and 1 bar"]}}, "structure": {"cell": {"a": 3.871, "c": 27.197}, "sites": [["Be", "2a", 0, 0, 0], ["Be", "4e", 0, 0, 0.1968], ["Be", "4e", 0, 0, 0.4098], ["Te", "2c", 0, 0.5, 0.25], ["Te", "4f", 0, 0.5, 0.6437], ["Se", "4f", 0, 0.5, 0.0451]], "relaxed_in": "r²SCAN", "starting_structure": "a calculated one, made by putting other elements into a structure from the Materials Project or the Crystallography Open Database and relaxing it with the learned potential PET-OMat"}, "ground_state": {"method": "r²SCAN", "program": "our DFT code", "energy_above_hull_meV_per_atom": 34, "magnetic_order": "none"}, "notes_on_the_results": {"notes": ["Aligned by the mean electrostatic potential, HSE06's valence-band top lies 0.30 eV below r²SCAN's, and its conduction-band bottom 0.03 eV above r²SCAN's, whose gap is 2.33 eV with the supercell's settings. These values leave out spin–orbit coupling, which narrows the ground state's gap by 0.27 eV. Unless it is said below, a deep level stays put while those edges move, so its depth changes by that edge's shift.", "The level (+1/−1) takes more than one electron at once (negative U), and there the charge 0 lies 0.40 eV higher with its hole self-trapped (and its self-interaction taken out).", "At a charge of +1, it has 1 Se at 1.51 Å, and one Be atom has moved 0.8 Å away from it. At a charge of −1, it has 2 Be at 1.40 to 1.49 Å, and one Be atom has moved 0.9 Å towards it.", "The following capture's numbers are only for information, and aren't settled, since one of its two states is never stable. At a charge of 0 the defect can capture an electron from the conduction-band bottom, which frees 2.19 eV. The atoms then move, by 3.0 amu^½ Å in mass-weighted distance, and give 0.29 eV to phonons, so the emission peaks at 1.90 eV. Of that relaxation, 0.06 eV is the correction for the cell's size, mostly for the ions' polarisation beyond it. The motion and its forces are only those within the cell. By the forces that set off that motion, the phonons' mean energy is 43 meV, and so the Huang–Rhys factor is 6.7. That makes the band 0.26 eV wide at half its height in the cold, and 0.32 eV at 300 K. The two states' parabolas cross 3.2 eV up, which is the classical barrier to capture without light. Any error in HSE06's gap passes into these energies. This capture is at the level (0/−1), 0.47 eV above the valence-band top and 2.19 eV below the conduction-band bottom. That isn't among the levels above, since the state at a charge of 0 misses being stable by 0.40 eV where it comes nearest. In that state the hole traps itself. 43% of its orbital is on one Te, with 22% in all on two more Te nearby. The first Te's 4 bonds to Be, of 2.40 to 2.85 Å, lengthen by between 0.00 and 0.48 Å. The Te moves 0.28 Å relative to those neighbours.", "With the Fermi level at the valence-band top, the formation energy is 2.74 eV at a charge of 0. By these runs that charge is never stable."]}, "run_times": {"this_property": ["Our DFT code, r²SCAN single point (10 atoms, 49 k-points): 9 s on 4 vCPUs (AMD EPYC).", "Our DFT code, HSE06 single point with band energies (10 atoms, 49 k-points, bands at 3 k-points): 67 s on 16 vCPUs (AMD EPYC).", "Our DFT code, r²SCAN single point with band energies (10 atoms, 144 k-points, bands at 4 k-points): 11 s on 4 vCPUs (AMD EPYC).", "Our DFT code, r²SCAN DFPT Γ-point phonons, permittivity and Born charges with their ground state (10 atoms, 81 k-points, further k-points of its own for the field's response): 34 s on 16 vCPUs (AMD EPYC).", "pydefect, finite-size charge corrections, 18 runs: 2 to 6 s each on 4 vCPUs (AMD EPYC), summing to 55 s.", "Its runs, timed or not, include those on the perfect crystal, and any on an element, but not those behind its hull of competing phases."]}}